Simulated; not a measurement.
{"material": "amorphous In₈₁Zn₁₉ oxide", "nominal_atomic_percent": {"In": 33.68, "O": 58.42, "Zn": 7.9}, "how_its_cells_were_made": "The learned potential PET-MAD-S 1.6 cooled 6 melts of about 101 atoms (starting temperature 3100 to 3300 K) at 68 to 210 K/ps, with its pressure corrected to DFT's, to 45% of their starting temperature, and then to 300 K in a few ps. VASP, in r²SCAN+rVV10 without spin, then relaxed each glass's atoms and volume at 0 K. Springs kept the hot anions from pairing. So fast a quench leaves more disorder than a real glass has, and the composition may really crystallise or unmix.", "cell": "Number 1 of 6. One cell's values scatter about the glass's.", "atoms_in_the_cell": {"In": 34, "O": 59, "Zn": 8}, "structure": {"method": "A learned potential's quench, last relaxed in r²SCAN+rVV10 by our DFT code.", "cubic_cell_side_angstrom": 11.028, "positions_angstrom": {"In": [[2.62, 0.65, 4.09], [8.12, 6.1, 2.11], [5.27, 5.62, 6.7], [3.56, 9.22, 6.01], [6.72, 0.58, 9.54], [1.76, 10.84, 0.5], [10.86, 6.58, 4.52], [10.61, 0.37, 8.51], [0.97, 6.03, 1.04], [5.63, 8.78, 7.95], [5.32, 3.7, 3.78], [5.14, 1.62, 6.26], [8.39, 7.27, 7.26], [2.46, 4.76, 9.51], [8.06, 10.98, 6.37], [8.17, 4.29, 5.39], [9.27, 5.38, 10.4], [6.2, 7.29, 4.24], [2.22, 3.82, 3.96], [7.04, 3.08, 0.49], [4.5, 5.97, 1.52], [3.08, 8.29, 10.25], [10.0, 3.67, 2.8], [6.71, 8.64, 0.47], [0.33, 9.45, 5.73], [0.34, 7.48, 8.36], [6.03, 5.76, 9.9], [2.67, 0.56, 7.99], [10.4, 0.83, 3.86], [11.03, 2.97, 6.23], [0.78, 2.74, 0.46], [4.05, 2.56, 1.02], [9.5, 0.27, 0.83], [6.53, 0.37, 3.07]], "O": [[5.02, 7.68, 5.89], [9.44, 6.98, 9.06], [5.34, 1.91, 10.51], [10.35, 7.36, 6.43], [0.98, 10.45, 3.76], [6.11, 3.77, 5.74], [4.73, 10.66, 7.17], [2.83, 6.01, 0.15], [2.55, 1.3, 1.81], [10.01, 6.65, 1.12], [4.15, 10.23, 4.13], [8.63, 0.01, 2.91], [4.99, 7.46, 11.0], [2.62, 2.97, 10.51], [6.72, 0.85, 5.08], [6.28, 5.44, 3.07], [0.23, 4.55, 10.52], [7.42, 8.0, 2.76], [7.68, 4.16, 9.67], [0.94, 7.75, 10.35], [0.05, 9.86, 1.22], [10.01, 0.09, 5.79], [8.67, 9.34, 0.59], [2.68, 9.07, 1.24], [4.43, 7.47, 2.99], [3.62, 2.31, 7.53], [8.64, 4.17, 1.3], [5.99, 2.29, 2.31], [8.61, 0.79, 8.25], [7.49, 6.59, 0.15], [1.06, 2.14, 4.54], [2.69, 10.48, 9.73], [9.26, 5.4, 3.82], [2.11, 10.72, 6.16], [0.91, 4.16, 2.2], [6.47, 6.77, 8.16], [3.91, 2.28, 4.55], [7.47, 9.09, 6.82], [9.38, 2.71, 4.56], [3.62, 5.31, 5.18], [1.94, 7.81, 5.56], [7.35, 6.19, 5.72], [1.47, 5.75, 8.06], [6.4, 9.64, 9.67], [6.39, 2.02, 7.98], [9.3, 3.86, 7.09], [0.82, 4.8, 5.28], [8.01, 1.34, 10.98], [10.32, 8.5, 3.94], [0.09, 0.93, 10.49], [10.5, 1.82, 1.93], [0.79, 1.84, 7.76], [0.15, 9.52, 7.89], [1.36, 6.89, 2.97], [3.64, 8.13, 8.23], [5.37, 4.43, 0.39], [3.68, 4.18, 2.49], [5.79, 10.16, 1.65], [4.5, 4.84, 8.59]], "Zn": [[2.18, 5.89, 6.37], [8.12, 2.88, 8.24], [4.8, 2.9, 8.93], [10.26, 8.36, 0.09], [8.99, 9.11, 2.72], [0.98, 8.84, 2.63], [4.18, 9.36, 2.38], [2.98, 6.96, 4.09]]}}, "density": {"method": "The volume that VASP's r²SCAN+rVV10 gave after the learned potential's quench.", "known_error": "It was 4% from the measured density (root mean square) in 45 oxide glasses and dense films.", "g_per_cm3": 6.65}, "thermal_conductivity": {"method": "Calculated by the harmonic theory of Allen and Feldman, in r²SCAN+rVV10 without spin, by our plane-wave PAW DFT code. That relaxed the cell's atoms again at its volume, to 0.003 eV/Å, and found its force constants by perturbation theory, at 500 eV and Γ. They were interpolated to 4×4×4 wavevectors, with the long-ranged forces of the Born charges. A mode's diffusivity sums its couplings to the others by the heat flux, and we gave that sum's delta function a Gaussian's standard deviation of 0.95 meV, which is four spacings of the lower half of the modes. The modes have Bose–Einstein statistics, and the structure is frozen at every temperature. Anharmonicity, the long free paths of sound waves, any electrons' heat and a film's interfaces are left out.", "known_error": "It usually reads low, and it failed its check on films. For about 55 bulk oxide glasses at room temperature, it gave a median 0.8 of the measured value, and 0.65 to 1.1 for eight in ten. About a quarter of those were measured as diffusivities, which we multiplied by our own heat capacities. For 19 oxide and nitride films the median was 0.8 too, but that range was 0.5 to 1.6, and it predicted the changes between one laboratory's films no better than assuming none. In–Zn and In–Ga–Zn oxides read 0.45 to 0.75, and no oxide of Hf or Zr could be checked. Other temperatures are nearly unchecked, and the cold values can be much lower still, as Si₃N₄'s was at 100 K.", "at_300_k_w_per_m_k": 0.774, "along_x_y_and_z_at_300_k_w_per_m_k": [0.812, 0.744, 0.765], "by_temperature_w_per_m_k": {"100 K": 0.444, "150 K": 0.578, "200 K": 0.67, "250 K": 0.732, "300 K": 0.774, "400 K": 0.824, "500 K": 0.85, "600 K": 0.866}}, "dielectric_response": {"method": "Perturbation theory in r²SCAN+rVV10 by our DFT code, on a shifted 2×2×2 mesh, with the ions' part from the harmonic modes at Γ. One soft mode can dominate that part in a cell.", "known_error": "These weren't themselves checked against measurements. In 356 oxide cells both constants were a median 2% above those of a method in VASP, whose static constant erred by about 25% against measured oxides. That one was 1.6 to 1.8 times too high for five of nine films with much La or Zr, and only 0.4 to 0.6 of the four highest measured constants, those of Nb₂O₅, SrTa₂O₆, LaLuO₃ and a bismuth borate.", "electronic_dielectric_constant": 4.55, "static_dielectric_constant": 15.6, "mean_born_charges_e": {"In": 3.25, "O": -2.16, "Zn": 2.1}}, "notes_on_the_results": {"remarks": ["3 of the 6 melts showed Bragg peaks at first, and ended amorphous only when cooled again, faster."]}, "run_times": ["r²SCAN+rVV10 relaxation, perturbation theory with a field and Allen–Feldman sums in our DFT code (101 atoms): 729 s on 16 vCPUs (AMD EPYC)."]}